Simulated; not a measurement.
{"material": "amorphous Ga₁O₁.₂₉N₀.₁₄ on GaAs", "family": "amorphous insulators on silicon, germanium and other cubic channels", "design": {"channel": "GaAs", "host": "Ga", "guest": null, "share": 0.2, "nitrogen": 0.1}, "what": "one periodic stack of amorphous Ga₁O₁.₂₉N₀.₁₄ and GaAs(001), with two interfaces", "formula": "Ga113As40N11O93", "method": "A stack is periodic, with two abrupt interfaces on GaAs(001), and has no native oxide, interlayer, hydrogen or fixed charge. Both of the channel's faces end in Ga. The insulator has just enough extra anions to take the electrons of the faces' cut bonds. The insulator was melted and quenched between the faces by the learned potential PET-MAD, with every mass set to 25 u, under restraints that keep the channel whole, its back bonds free of anions, the anions apart and the film unpolarised. Then r²SCAN relaxed it for up to about eight steps at one k-point, with the channel's inner planes held, and lined up the two sides by the potentials at their atoms. The insulator's edges are medians over 6 cells of the glass alone, which PET-MAD quenched and r²SCAN relaxed. They are from PBE0 with 1/ε∞ of exact exchange, in one snapshot of PET-MAD's zero-point and 300 K vibrations. The channel's edges are HSE06's at r²SCAN's lattice, with the valence edge raised as spin–orbit coupling raises r²SCAN's. The code is our DFT code, but for the channel's lattice and spin–orbit shift and the glass's ε∞, which are VASP's.", "check_against_measurements": {"summary": "This method failed its check, against internal photoemission from one group on 12 channels and photoemission from seven groups on silicon. Between channels, a change in the insulator's conduction edge over the channel's valence edge was 0.68 eV off (root mean square), where 0.5 was allowed and predicting no change gives 0.70. A change of insulator was 0.69 eV off for electrons, against 0.64, and 0.87 for holes, against 0.92. Without silica, both were about twice as far off as predicting no change. Against internal photoemission, the conduction edges of insulators other than silica lay 0.5 eV too low on silicon, on average, and 0.5 eV too high on germanium. Barriers for holes were 0.7 eV too high on average, and Al₂O₃'s and HfO₂'s on silicon 0.9 to 2.3 eV too high. Nine of the alloy channels weren't compared, SiGe among them. The channel's gap, which the barrier for electrons subtracts, is unchecked, as are the density, the permittivity and the bonds.", "properties": {}}, "caveats": ["The potential feels no long-range field, and it sets where the ions near the interface end up, and so the interface's dipole. Melting eight pairs again in r²SCAN moved their mean barriers by up to 0.7 eV, and the standard errors leave that out.", "A stack has a gap if r²SCAN gives it over 0.3 eV at its one k-point. The others are averaged in, and the mean is unsound if they are the majority.", "By our own rule, a cell is partly crystallised if its cations' strongest Bragg peak is over half a perfect crystal's. Glassy ones have 0.15 to 0.4 of it, and some lie between.", "The hybrid's gaps of these glasses can miss those of real films by about 2 eV either way. Silica's is 9.9 eV against a measured 8.9 (Afanas'ev and Stesmans, 2000)."], "this_stack": {"electron_barrier_ev": -0.568, "hole_barrier_ev": 3.621, "r2scan_gap_at_one_k_point_ev": 0.39}, "mean_of_all_stacks": {"electron_barrier_ev": -0.287, "hole_barrier_ev": 3.343, "percent_with_a_gap": 100.0}, "partly_crystallised": false, "strongest_bragg_peak_of_the_cations": 0.169, "mean_atom_of_the_channel_faces": {"bonds_to_insulator_anions": 2.062, "bonds_to_insulator_cations": 0.25, "bonds_along_the_face": 0.0, "share_with_under_four_bonds": 0.0}, "largest_force_left_ev_angstrom": 0.089, "quench_ps": 13.8, "structure_from_learned_potential": {"lattice_angstrom": [[11.336, 0.0, 0.0], [0.0, 11.336, 0.0], [0.0, 0.0, 33.319]], "sites_fractional": [["Ga", 0.9837, 0.9563, 0.4315], ["Ga", 0.273, 0.2561, 0.4236], ["Ga", 0.0209, 0.5376, 0.4241], ["Ga", 0.2482, 0.7225, 0.4234], ["Ga", 0.5369, 0.0298, 0.4187], ["Ga", 0.7487, 0.2462, 0.4268], ["Ga", 0.4694, 0.4757, 0.428], ["Ga", 0.7605, 0.7591, 0.4294], ["As", 0.125, 0.3755, 0.3863], ["As", 0.3819, 0.1268, 0.3804], ["As", 0.1313, 0.8704, 0.3845], ["As", 0.3808, 0.6167, 0.3807], ["As", 0.6245, 0.378, 0.3857], ["As", 0.8852, 0.1202, 0.3879], ["As", 0.6373, 0.8781, 0.3801], ["As", 0.8773, 0.6333, 0.3807], ["Ga", 0.0004, 0.2493, 0.3429], ["Ga", 0.2493, 0.9987, 0.3407], ["Ga", 0.0042, 0.7525, 0.3397], ["Ga", 0.2472, 0.4966, 0.3402], ["Ga", 0.5055, 0.2565, 0.3396], ["Ga", 0.7583, 0.0067, 0.3404], ["Ga", 0.5046, 0.7545, 0.3404], ["Ga", 0.7518, 0.5027, 0.3415], ["As", 0.125, 0.125, 0.2977], ["As", 0.375, 0.375, 0.2977], ["As", 0.125, 0.625, 0.2977], ["As", 0.375, 0.875, 0.2977], ["As", 0.625, 0.125, 0.2977], ["As", 0.875, 0.375, 0.2977], ["As", 0.625, 0.625, 0.2977], ["As", 0.875, 0.875, 0.2977], ["Ga", 0.0, 0.0, 0.2552], ["Ga", 0.25, 0.25, 0.2552], ["Ga", 0.0, 0.5, 0.2552], ["Ga", 0.25, 0.75, 0.2552], ["Ga", 0.5, 0.0, 0.2552], ["Ga", 0.75, 0.25, 0.2552], ["Ga", 0.5, 0.5, 0.2552], ["Ga", 0.75, 0.75, 0.2552], ["As", 0.125, 0.375, 0.2127], ["As", 0.375, 0.125, 0.2127], ["As", 0.125, 0.875, 0.2127], ["As", 0.375, 0.625, 0.2127], ["As", 0.625, 0.375, 0.2127], ["As", 0.875, 0.125, 0.2127], ["As", 0.625, 0.875, 0.2127], ["As", 0.875, 0.625, 0.2127], ["Ga", 0.0, 0.25, 0.1701], ["Ga", 0.25, 0.0, 0.1701], ["Ga", 0.0, 0.75, 0.1701], ["Ga", 0.25, 0.5, 0.1701], ["Ga", 0.5, 0.25, 0.1701], ["Ga", 0.75, 0.0, 0.1701], ["Ga", 0.5, 0.75, 0.1701], ["Ga", 0.75, 0.5, 0.1701], ["As", 0.125, 0.125, 0.1276], ["As", 0.375, 0.375, 0.1276], ["As", 0.125, 0.625, 0.1276], ["As", 0.375, 0.875, 0.1276], ["As", 0.625, 0.125, 0.1276], ["As", 0.875, 0.375, 0.1276], ["As", 0.625, 0.625, 0.1276], ["As", 0.875, 0.875, 0.1276], ["Ga", 0.0022, 0.9986, 0.0839], ["Ga", 0.2483, 0.2544, 0.082], ["Ga", 0.0008, 0.5012, 0.0822], ["Ga", 0.2422, 0.7575, 0.0842], ["Ga", 0.4952, 0.0077, 0.0849], ["Ga", 0.7473, 0.2547, 0.0848], ["Ga", 0.4955, 0.5051, 0.0837], ["Ga", 0.7564, 0.743, 0.0827], ["As", 0.1432, 0.3984, 0.0363], ["As", 0.3736, 0.1296, 0.0387], ["As", 0.1191, 0.8746, 0.0381], ["As", 0.3741, 0.6428, 0.042], ["As", 0.6212, 0.3825, 0.0415], ["As", 0.8839, 0.1371, 0.0449], ["As", 0.6302, 0.8844, 0.045], ["As", 0.8755, 0.6165, 0.0362], ["Ga", 0.9905, 0.2934, 0.0022], ["Ga", 0.2509, 0.9973, 0.9954], ["Ga", 0.0156, 0.7274, 0.9915], ["Ga", 0.2584, 0.5603, 0.9867], ["Ga", 0.5203, 0.2439, 0.9976], ["Ga", 0.7475, 0.0149, 0.0045], ["Ga", 0.4838, 0.7915, 0.0035], ["Ga", 0.7509, 0.4813, 0.9919], ["Ga", 0.5504, 0.1863, 0.6651], ["O", 0.4831, 0.5535, 0.4774], ["O", 0.9726, 0.8909, 0.7249], ["Ga", 0.7356, 0.0012, 0.8338], ["O", 0.5297, 0.7467, 0.5261], ["O", 0.2968, 0.2753, 0.7454], ["Ga", 0.2248, 0.777, 0.6283], ["Ga", 0.0264, 0.864, 0.5629], ["O", 0.06, 0.7183, 0.817], ["O", 0.8084, 0.6368, 0.5887], ["Ga", 0.1359, 0.1784, 0.925], ["O", 0.8735, 0.6745, 0.8751], ["O", 0.8001, 0.9062, 0.8732], ["O", 0.6632, 0.9689, 0.5305], ["O", 0.3958, 0.2386, 0.6765], ["O", 0.4644, 0.8133, 0.6886], ["O", 0.3159, 0.9872, 0.8833], ["Ga", 0.6043, 0.7488, 0.7109], ["O", 0.4032, 0.7544, 0.9039], ["Ga", 0.4799, 0.8382, 0.482], ["N", 0.3231, 0.7668, 0.4751], ["O", 0.1335, 0.64, 0.9691], ["O", 0.8865, 0.0141, 0.8056], ["N", 0.748, 0.8518, 0.7084], ["Ga", 0.4614, 0.2252, 0.5709], ["Ga", 0.8289, 0.9073, 0.7607], ["Ga", 0.7099, 0.238, 0.5784], ["Ga", 0.1516, 0.3098, 0.7697], ["Ga", 0.4078, 0.9081, 0.9221], ["Ga", 0.7446, 0.5879, 0.8973], ["Ga", 0.5782, 0.4423, 0.7433], ["Ga", 0.9216, 0.8099, 0.8457], ["Ga", 0.5574, 0.4962, 0.66], ["Ga", 0.7598, 0.7837, 0.6108], ["O", 0.4671, 0.0416, 0.6549], ["O", 0.5347, 0.7283, 0.7621], ["Ga", 0.7878, 0.9912, 0.6711], ["Ga", 0.3078, 0.8681, 0.719], ["O", 0.7454, 0.3574, 0.7561], ["O", 0.9972, 0.2173, 0.9517], ["Ga", 0.8858, 0.3789, 0.7876], ["Ga", 0.7094, 0.5158, 0.5775], ["O", 0.1822, 0.0399, 0.9483], ["O", 0.6078, 0.7698, 0.4566], ["O", 0.8001, 0.3225, 0.4707], ["Ga", 0.0355, 0.1085, 0.6143], ["O", 0.8393, 0.019, 0.9566], ["O", 0.5846, 0.7694, 0.6134], ["Ga", 0.1587, 0.9718, 0.8695], ["O", 0.616, 0.1162, 0.8358], ["O", 0.8644, 0.4614, 0.893], ["O", 0.5692, 0.5114, 0.6048], ["O", 0.228, 0.4139, 0.6031], ["Ga", 0.9551, 0.6548, 0.7804], ["Ga", 0.7698, 0.9908, 0.569], ["O", 0.6824, 0.5359, 0.9452], ["Ga", 0.8339, 0.1876, 0.9552], ["O", 0.0177, 0.2724, 0.6049], ["Ga", 0.2739, 0.9861, 0.5749], ["O", 0.3626, 0.3707, 0.4506], ["Ga", 0.6088, 0.0831, 0.499], ["O", 0.3815, 0.9041, 0.9764], ["O", 0.4029, 0.9625, 0.7565], ["O", 0.4931, 0.8808, 0.8341], ["O", 0.3776, 0.5193, 0.9482], ["N", 0.8576, 0.2584, 0.8256], ["O", 0.1599, 0.1032, 0.6534], ["O", 0.7858, 0.3779, 0.5945], ["N", 0.0075, 0.5121, 0.6448], ["O", 0.2012, 0.8719, 0.6718], ["Ga", 0.8987, 0.904, 0.9222], ["O", 0.9144, 0.5229, 0.8102], ["O", 0.4862, 0.9959, 0.4719], ["Ga", 0.4848, 0.8863, 0.6398], ["Ga", 0.2575, 0.0477, 0.7807], ["Ga", 0.9167, 0.3759, 0.6294], ["Ga", 0.2623, 0.5109, 0.8459], ["Ga", 0.3792, 0.2976, 0.7953], ["O", 0.148, 0.2762, 0.5316], ["O", 0.7411, 0.5994, 0.4539], ["O", 0.2441, 0.39, 0.8075], ["O", 0.6044, 0.3528, 0.692], ["Ga", 0.3817, 0.6399, 0.7623], ["O", 0.9479, 0.034, 0.6586], ["N", 0.5333, 0.369, 0.7949], ["O", 0.2802, 0.9879, 0.5197], ["O", 0.1259, 0.6417, 0.4477], ["N", 0.3397, 0.647, 0.821], ["Ga", 0.9682, 0.6346, 0.6085], ["O", 0.0807, 0.7564, 0.6009], ["O", 0.3775, 0.6091, 0.5613], ["Ga", 0.6203, 0.6362, 0.4911], ["O", 0.205, 0.0093, 0.7298], ["Ga", 0.4631, 0.7414, 0.5761], ["O", 0.249, 0.1983, 0.4749], ["Ga", 0.335, 0.3804, 0.7012], ["O", 0.5281, 0.02, 0.9032], ["O", 0.6547, 0.1368, 0.9793], ["O", 0.0145, 0.3822, 0.752], ["N", 0.492, 0.2723, 0.9432], ["O", 0.7532, 0.1964, 0.9075], ["O", 0.6423, 0.1329, 0.4471], ["N", 0.3561, 0.8574, 0.6], ["Ga", 0.0078, 0.4724, 0.7031], ["Ga", 0.3813, 0.4747, 0.5939], ["O", 0.3419, 0.1313, 0.5913], ["O", 0.0266, 0.8825, 0.8833], ["O", 0.8651, 0.8598, 0.569], ["O", 0.886, 0.747, 0.6459], ["O", 0.6788, 0.9476, 0.7836], ["O", 0.8862, 0.3484, 0.6831], ["N", 0.5797, 0.6087, 0.8741], ["Ga", 0.0816, 0.5955, 0.5089], ["O", 0.1276, 0.5215, 0.873], ["Ga", 0.8087, 0.3206, 0.877], ["Ga", 0.3173, 0.1232, 0.6493], ["Ga", 0.1561, 0.1097, 0.5122], ["O", 0.9093, 0.783, 0.9558], ["O", 0.0788, 0.1183, 0.8717], ["Ga", 0.3534, 0.6156, 0.505], ["O", 0.7007, 0.5197, 0.5232], ["O", 0.8392, 0.3412, 0.9817], ["O", 0.3891, 0.4207, 0.8697], ["Ga", 0.1016, 0.3786, 0.5705], ["Ga", 0.2827, 0.3462, 0.5039], ["O", 0.3958, 0.3582, 0.5488], ["O", 0.1105, 0.1625, 0.7885], ["Ga", 0.1958, 0.8668, 0.4935], ["O", 0.7045, 0.1397, 0.6856], ["O", 0.9693, 0.5122, 0.4779], ["O", 0.2285, 0.5083, 0.5065], ["N", 0.2559, 0.7346, 0.7469], ["Ga", 0.9781, 0.5497, 0.8645], ["O", 0.576, 0.2385, 0.6122], ["O", 0.5643, 0.7372, 0.9616], ["Ga", 0.8956, 0.763, 0.6992], ["O", 0.4049, 0.4518, 0.6518], ["O", 0.628, 0.5827, 0.7009], ["O", 0.7174, 0.9471, 0.6231], ["Ga", 0.4596, 0.7244, 0.8531], ["O", 0.5934, 0.2065, 0.5366], ["Ga", 0.9848, 0.1383, 0.8241], ["O", 0.4217, 0.4969, 0.7341], ["Ga", 0.5367, 0.4623, 0.8499], ["Ga", 0.5034, 0.6237, 0.9302], ["O", 0.2755, 0.6322, 0.6385], ["O", 0.9486, 0.6215, 0.7259], ["O", 0.2197, 0.3108, 0.926], ["O", 0.8299, 0.1355, 0.5781], ["Ga", 0.7549, 0.2873, 0.7051], ["O", 0.031, 0.5279, 0.56], ["O", 0.8513, 0.7755, 0.7939], ["Ga", 0.0866, 0.9818, 0.692], ["Ga", 0.8103, 0.4757, 0.4819], ["Ga", 0.3686, 0.3629, 0.9239], ["O", 0.1971, 0.9281, 0.8157], ["O", 0.8708, 0.8596, 0.4498], ["Ga", 0.4521, 0.0385, 0.8517], ["Ga", 0.5932, 0.1572, 0.9248], ["N", 0.1005, 0.0182, 0.5695], ["O", 0.0899, 0.9898, 0.4756], ["O", 0.6575, 0.3595, 0.8605], ["Ga", 0.5268, 0.8869, 0.7799], ["O", 0.3667, 0.139, 0.8146], ["Ga", 0.6595, 0.2625, 0.8147], ["Ga", 0.1786, 0.51, 0.6451], ["O", 0.0912, 0.766, 0.5205], ["O", 0.1785, 0.4366, 0.6952], ["Ga", 0.2108, 0.7663, 0.8002]]}, "structure_after_r2scan": {"lattice_angstrom": [[11.336, 0.0, 0.0], [0.0, 11.336, 0.0], [0.0, 0.0, 33.319]], "sites_fractional": [["Ga", 0.972, 0.9498, 0.4313], ["Ga", 0.2698, 0.2572, 0.4217], ["Ga", 0.014, 0.5328, 0.4253], ["Ga", 0.2397, 0.7171, 0.4252], ["Ga", 0.5277, 0.0242, 0.4213], ["Ga", 0.7399, 0.2388, 0.4285], ["Ga", 0.4643, 0.472, 0.4291], ["Ga", 0.7489, 0.7552, 0.431], ["As", 0.1197, 0.3743, 0.3865], ["As", 0.3798, 0.1237, 0.3808], ["As", 0.1267, 0.8675, 0.386], ["As", 0.3762, 0.6152, 0.3823], ["As", 0.6205, 0.3745, 0.387], ["As", 0.8797, 0.1171, 0.389], ["As", 0.6306, 0.8759, 0.3818], ["As", 0.8718, 0.6316, 0.3823], ["Ga", 0.9969, 0.246, 0.3428], ["Ga", 0.2464, 0.9956, 0.341], ["Ga", 0.0008, 0.7488, 0.3402], ["Ga", 0.245, 0.4951, 0.3404], ["Ga", 0.5037, 0.2538, 0.3398], ["Ga", 0.7539, 0.0032, 0.3409], ["Ga", 0.5014, 0.7518, 0.3408], ["Ga", 0.7495, 0.4999, 0.3419], ["As", 0.125, 0.125, 0.2977], ["As", 0.375, 0.375, 0.2977], ["As", 0.125, 0.625, 0.2977], ["As", 0.375, 0.875, 0.2977], ["As", 0.625, 0.125, 0.2977], ["As", 0.875, 0.375, 0.2977], ["As", 0.625, 0.625, 0.2977], ["As", 0.875, 0.875, 0.2977], ["Ga", 0.0, 0.0, 0.2552], ["Ga", 0.25, 0.25, 0.2552], ["Ga", 0.0, 0.5, 0.2552], ["Ga", 0.25, 0.75, 0.2552], ["Ga", 0.5, 0.0, 0.2552], ["Ga", 0.75, 0.25, 0.2552], ["Ga", 0.5, 0.5, 0.2552], ["Ga", 0.75, 0.75, 0.2552], ["As", 0.125, 0.375, 0.2127], ["As", 0.375, 0.125, 0.2127], ["As", 0.125, 0.875, 0.2127], ["As", 0.375, 0.625, 0.2127], ["As", 0.625, 0.375, 0.2127], ["As", 0.875, 0.125, 0.2127], ["As", 0.625, 0.875, 0.2127], ["As", 0.875, 0.625, 0.2127], ["Ga", 0.0, 0.25, 0.1701], ["Ga", 0.25, 0.0, 0.1701], ["Ga", 0.0, 0.75, 0.1701], ["Ga", 0.25, 0.5, 0.1701], ["Ga", 0.5, 0.25, 0.1701], ["Ga", 0.75, 0.0, 0.1701], ["Ga", 0.5, 0.75, 0.1701], ["Ga", 0.75, 0.5, 0.1701], ["As", 0.125, 0.125, 0.1276], ["As", 0.375, 0.375, 0.1276], ["As", 0.125, 0.625, 0.1276], ["As", 0.375, 0.875, 0.1276], ["As", 0.625, 0.125, 0.1276], ["As", 0.875, 0.375, 0.1276], ["As", 0.625, 0.625, 0.1276], ["As", 0.875, 0.875, 0.1276], ["Ga", 0.0036, 0.9968, 0.0846], ["Ga", 0.2496, 0.2515, 0.0821], ["Ga", 0.0013, 0.499, 0.0828], ["Ga", 0.2441, 0.7551, 0.0844], ["Ga", 0.4948, 0.006, 0.0849], ["Ga", 0.7472, 0.2535, 0.0854], ["Ga", 0.4964, 0.5029, 0.0848], ["Ga", 0.7579, 0.7402, 0.0838], ["As", 0.1407, 0.3926, 0.0367], ["As", 0.3686, 0.122, 0.0381], ["As", 0.1146, 0.8672, 0.0393], ["As", 0.375, 0.6349, 0.0424], ["As", 0.6151, 0.3742, 0.0425], ["As", 0.8833, 0.1337, 0.0458], ["As", 0.6307, 0.8781, 0.0459], ["As", 0.8709, 0.6099, 0.0375], ["Ga", 0.9845, 0.2898, 0.0027], ["Ga", 0.2448, 0.9839, 0.9956], ["Ga", 0.0112, 0.7186, 0.9937], ["Ga", 0.252, 0.5467, 0.9896], ["Ga", 0.5192, 0.2317, 0.9987], ["Ga", 0.749, 0.0073, 0.0063], ["Ga", 0.4824, 0.7861, 0.0057], ["Ga", 0.7433, 0.4744, 0.9947], ["Ga", 0.531, 0.153, 0.6691], ["O", 0.4735, 0.5477, 0.4794], ["O", 0.9576, 0.8613, 0.7287], ["Ga", 0.7331, 0.9897, 0.8361], ["O", 0.5179, 0.739, 0.5297], ["O", 0.2857, 0.2534, 0.7484], ["Ga", 0.2061, 0.7501, 0.6311], ["Ga", 0.0084, 0.8345, 0.5686], ["O", 0.0467, 0.6941, 0.821], ["O", 0.7881, 0.608, 0.5937], ["Ga", 0.1275, 0.1637, 0.9272], ["O", 0.8643, 0.6545, 0.878], ["O", 0.7954, 0.8923, 0.8755], ["O", 0.6598, 0.957, 0.5319], ["O", 0.3795, 0.2125, 0.6801], ["O", 0.4446, 0.7853, 0.6924], ["O", 0.3182, 0.9548, 0.891], ["Ga", 0.5855, 0.7241, 0.7145], ["O", 0.3826, 0.721, 0.9049], ["Ga", 0.4666, 0.8298, 0.4849], ["N", 0.3101, 0.7575, 0.4791], ["O", 0.1319, 0.6341, 0.972], ["O", 0.8817, 0.9942, 0.8074], ["N", 0.7311, 0.8237, 0.7127], ["Ga", 0.4438, 0.202, 0.5753], ["Ga", 0.8179, 0.8818, 0.7651], ["Ga", 0.6927, 0.2103, 0.5837], ["Ga", 0.141, 0.2806, 0.7728], ["Ga", 0.4245, 0.868, 0.9269], ["Ga", 0.7336, 0.5709, 0.8993], ["Ga", 0.5415, 0.429, 0.7438], ["Ga", 0.9141, 0.7891, 0.8494], ["Ga", 0.5429, 0.4654, 0.6615], ["Ga", 0.7397, 0.7563, 0.6147], ["O", 0.4447, 0.0117, 0.6598], ["O", 0.5184, 0.7028, 0.7659], ["Ga", 0.7687, 0.9622, 0.6755], ["Ga", 0.2912, 0.8432, 0.7228], ["O", 0.7452, 0.2911, 0.7656], ["O", 0.99, 0.2131, 0.9522], ["Ga", 0.8877, 0.3436, 0.7935], ["Ga", 0.6925, 0.4885, 0.5783], ["O", 0.1649, 0.0198, 0.9493], ["O", 0.5957, 0.7652, 0.4598], ["O", 0.7887, 0.3142, 0.4731], ["Ga", 0.0147, 0.0808, 0.6203], ["O", 0.8385, 0.0114, 0.9581], ["O", 0.5644, 0.7435, 0.6174], ["Ga", 0.1597, 0.9451, 0.88], ["O", 0.6168, 0.1055, 0.8358], ["O", 0.8478, 0.4434, 0.8974], ["O", 0.5549, 0.4832, 0.6069], ["O", 0.2098, 0.3905, 0.6043], ["Ga", 0.9419, 0.6285, 0.7844], ["Ga", 0.7575, 0.9655, 0.5734], ["O", 0.6674, 0.5403, 0.9496], ["Ga", 0.8271, 0.1809, 0.9567], ["O", 0.0029, 0.2459, 0.6084], ["Ga", 0.2483, 0.9662, 0.5793], ["O", 0.3573, 0.3665, 0.4518], ["Ga", 0.601, 0.071, 0.5011], ["O", 0.3754, 0.8926, 0.9795], ["O", 0.3907, 0.9352, 0.7606], ["O", 0.481, 0.8548, 0.8376], ["O", 0.3758, 0.5018, 0.9521], ["N", 0.8906, 0.2379, 0.8349], ["O", 0.1401, 0.0822, 0.6602], ["O", 0.7676, 0.3516, 0.5977], ["N", 0.987, 0.483, 0.6482], ["O", 0.1838, 0.845, 0.675], ["Ga", 0.892, 0.8914, 0.9248], ["O", 0.9029, 0.4951, 0.8131], ["O", 0.4747, 0.9885, 0.475], ["Ga", 0.4607, 0.8573, 0.6434], ["Ga", 0.2472, 0.0178, 0.7857], ["Ga", 0.898, 0.3465, 0.6328], ["Ga", 0.2499, 0.4843, 0.8492], ["Ga", 0.3643, 0.2719, 0.7991], ["O", 0.1399, 0.2512, 0.5322], ["O", 0.733, 0.5967, 0.4572], ["O", 0.2285, 0.3601, 0.8123], ["O", 0.589, 0.3298, 0.6986], ["Ga", 0.3604, 0.6182, 0.7655], ["O", 0.9276, 0.0104, 0.6655], ["N", 0.5134, 0.3531, 0.795], ["O", 0.2581, 0.9769, 0.524], ["O", 0.121, 0.6316, 0.4498], ["N", 0.3242, 0.6208, 0.8237], ["Ga", 0.9459, 0.6059, 0.6128], ["O", 0.0616, 0.721, 0.6049], ["O", 0.3666, 0.5874, 0.5628], ["Ga", 0.6103, 0.6312, 0.4935], ["O", 0.1902, 0.9796, 0.7346], ["Ga", 0.4455, 0.7225, 0.578], ["O", 0.2468, 0.1913, 0.4726], ["Ga", 0.3142, 0.3549, 0.7026], ["O", 0.5317, 0.9979, 0.9047], ["O", 0.6518, 0.1255, 0.9814], ["O", 0.0048, 0.3512, 0.754], ["N", 0.4946, 0.2605, 0.9437], ["O", 0.7434, 0.1846, 0.9095], ["O", 0.6348, 0.1247, 0.4498], ["N", 0.3352, 0.8334, 0.6027], ["Ga", 0.9896, 0.4432, 0.7061], ["Ga", 0.3627, 0.4538, 0.5958], ["O", 0.3236, 0.1081, 0.5963], ["O", 0.0195, 0.8617, 0.8872], ["O", 0.8457, 0.8299, 0.5732], ["O", 0.8659, 0.719, 0.6501], ["O", 0.6697, 0.9229, 0.7882], ["O", 0.8612, 0.3238, 0.6869], ["N", 0.5708, 0.5868, 0.8761], ["Ga", 0.0691, 0.5753, 0.5123], ["O", 0.1152, 0.4957, 0.8765], ["Ga", 0.805, 0.2999, 0.8773], ["Ga", 0.2973, 0.0976, 0.6537], ["Ga", 0.1549, 0.1003, 0.506], ["O", 0.8991, 0.773, 0.9597], ["O", 0.0853, 0.0929, 0.8761], ["Ga", 0.3396, 0.6023, 0.5059], ["O", 0.6878, 0.5076, 0.5247], ["O", 0.832, 0.3362, 0.9831], ["O", 0.3833, 0.3982, 0.8716], ["Ga", 0.0845, 0.3485, 0.5717], ["Ga", 0.2766, 0.333, 0.5044], ["O", 0.3806, 0.335, 0.5521], ["O", 0.1119, 0.1312, 0.792], ["Ga", 0.1774, 0.8512, 0.4967], ["O", 0.6828, 0.1102, 0.6905], ["O", 0.9591, 0.5025, 0.4788], ["O", 0.2173, 0.4915, 0.5088], ["N", 0.236, 0.7145, 0.7518], ["Ga", 0.9652, 0.5255, 0.8681], ["O", 0.5581, 0.2104, 0.6174], ["O", 0.5414, 0.7531, 0.9554], ["Ga", 0.8785, 0.7346, 0.7033], ["O", 0.3899, 0.4236, 0.6536], ["O", 0.6018, 0.5558, 0.7047], ["O", 0.701, 0.9195, 0.6271], ["Ga", 0.4453, 0.6975, 0.8551], ["O", 0.5787, 0.186, 0.5419], ["Ga", 0.9917, 0.1096, 0.8297], ["O", 0.3889, 0.4785, 0.7353], ["Ga", 0.531, 0.4409, 0.8512], ["Ga", 0.497, 0.6079, 0.9326], ["O", 0.2567, 0.6047, 0.6414], ["O", 0.9331, 0.5935, 0.7297], ["O", 0.2197, 0.2902, 0.9319], ["O", 0.8139, 0.1088, 0.5875], ["Ga", 0.7358, 0.2555, 0.7111], ["O", 0.0142, 0.4981, 0.5618], ["O", 0.8401, 0.7502, 0.7978], ["Ga", 0.0711, 0.955, 0.6967], ["Ga", 0.7991, 0.4683, 0.4829], ["Ga", 0.3661, 0.3466, 0.9269], ["O", 0.1926, 0.9031, 0.8233], ["O", 0.8608, 0.8546, 0.4516], ["Ga", 0.4388, 0.0105, 0.8569], ["Ga", 0.5885, 0.1376, 0.9265], ["N", 0.0794, 0.9807, 0.5805], ["O", 0.0777, 0.978, 0.4773], ["O", 0.6665, 0.3491, 0.8522], ["Ga", 0.5176, 0.863, 0.7839], ["O", 0.361, 0.1131, 0.8189], ["Ga", 0.6408, 0.2462, 0.8096], ["Ga", 0.1571, 0.4833, 0.6461], ["O", 0.0771, 0.7467, 0.5245], ["O", 0.1593, 0.4072, 0.6958], ["Ga", 0.197, 0.7446, 0.8058]]}, "definitions": "The barrier for holes is the channel's valence edge less the insulator's, and that for electrons is the insulator's conduction edge less the channel's. By our own rule, the glass's valence edge passes over one filled level for every 20 anions, which in oxides usually puts it 0.2 to 0.7 eV under the highest, and with nitrogen can put it further. Its conduction edge passes over up to as many empty levels that are spread over fewer than ten atoms.", "run_times": ["r²SCAN and HSE06 on the channel's crystal in our DFT code (8 atoms): 46 s on 16 vCPUs (Intel Xeon).", "melt, quench and vibrations of the glass with PET-MAD, 6 runs (124 atoms): 2,705 to 3,780 s each on 4 vCPUs (AMD EPYC).", "r²SCAN relaxation of the glass in our DFT code, 6 runs (124 atoms): 162 to 2,187 s each on 16 vCPUs (AMD EPYC, Intel Xeon).", "levels of the glass in our DFT code, once with HSE06 and twice with dielectric-dependent PBE0, 6 runs (124 atoms): 413 to 1,172 s each on 16 vCPUs (AMD EPYC, Intel Xeon).", "melt and quench of the insulator on the channel with PET-MAD, 10 runs (257 atoms): 794 to 1,648 s each on 16 vCPUs (AMD EPYC, Intel Xeon).", "r²SCAN relaxation of the stack in our DFT code, 10 runs (257 atoms): 194 to 905 s each on 16 vCPUs (AMD EPYC, Intel Xeon)."]}